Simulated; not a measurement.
{"formula": "Y2Ga3Al3", "space_group": "Pmmm", "property": "optical response and colour of a metal", "method": {"name": "r²SCAN", "program": "dft", "known_error": "In our tests on 21 metals, its reflectance near 633 nm missed the measured one by 4 percentage points in the median, but by 19 to 28 in copper, TiN and AuAl₂, and in an earlier test by 38 in VN."}, "notes": ["The spectrum is that of independent particles, without local fields or spin–orbit coupling. The free electrons' damping isn't calculated, but taken as 0.1 eV. The transitions between bands are smeared by 0.1 eV, and their lifetimes, which would smooth peaks and dips, are left out.", "A reflectance is a flat surface's at normal incidence, and the colour is that of its mirror reflection in daylight. They and ε are means over polarisations. The film is free-standing and has that mean ε, and the sunlight is AM1.5G. The sphere is far smaller than the wavelength, and a value for a range is a mean over photon energy.", "The lowest plasmon is taken as the first energy at which ε₁ rises through zero with an ε₂ under 2, or under 5 if that zero is sharp. The strongest peak of energy loss can lie far higher. Over 8 eV ε₁ often grazes zero, so the plasmon can be many eV wide, and another zero could have counted. Its energy hasn't been tested against measurement."], "structure": {"cell": {"a": 4.248, "b": 4.268, "c": 8.4}, "sites": [["Y", "2q", 0, 0, 0.2471], ["Ga", "1b", 0.5, 0, 0], ["Ga", "1d", 0.5, 0, 0.5], ["Ga", "1e", 0, 0.5, 0], ["Al", "1g", 0, 0.5, 0.5], ["Al", "2t", 0.5, 0.5, 0.2538]], "relaxed_in": "r²SCAN", "starting_structure": "a calculated one from the Alexandria database"}, "values": {"unscreened_plasma_energy_of_free_electrons_eV": 6.17, "least_unscreened_plasma_energy_over_polarisations_eV": 6.05, "polarisation_of_plasmon_and_onset": "none, as they are those of the mean ε", "lowest_plasmon_eV": 14.62, "interband_onset_eV": null, "reflectance_percent": {"450 nm": 70, "550 nm": 69, "633 nm": 66, "650 nm": 65}, "permittivity_at_633_nm": {"ε1": -0.64, "ε2": 44}, "interband_ε2": {"0.5 eV": 29, "0.75 eV": 12, "1 eV": 13, "1.25 eV": 18, "1.5 eV": 30, "2 eV": 43, "3 eV": 16, "5 eV": 7.2}, "plasmonic_quality_−ε1/ε2_at_633_nm": 0.01, "colour_CIELAB": {"L*": 86, "a*": -2, "b*": -1, "C*": 2}, "sunlight_absorbed_by_an_opaque_piece_percent": 34, "daylight_through_a_10_nm_film_percent": 10, "width_of_hyperbolic_range_eV": 0.0, "absorption_of_a_small_sphere_in_water_um2_per_um3": {"400 to 700 nm": 9.1, "700 to 1350 nm": 4.7}, "mean_interband_ε2_from_800_to_2500_nm": 18}, "ground_state": {"method": "r²SCAN", "program": "dft", "energy_above_hull_meV_per_atom": 72, "magnetic_order": "none"}, "notes_on_the_results": {"notes": ["The free electrons' plasma energy is 6.17 eV (6.1 along a, 6.3 along b and 6.1 along c). The mean ε₁ first rises through zero at 1.15 eV, but with an ε₂ of 18 that is too damped to count as a plasmon. The lowest zero that is sharp, or has little loss, is the plasmon at 14.62 eV.", "Up to 8 eV, the mean ε₂ of the transitions between bands has a local peak of 44 at 1.9 eV. It is already over 1 at 0.3 eV, the lowest energy that is looked at, so no onset is given. A clear window, in which it stays under 1 just above the plasmon, is looked for only where the plasmon lies under 5 eV.", "At 633 nm, by axis, ε is 0.97 + 46i along a, −0.33 + 46i along b and −2.6 + 40i along c.", "Between 0.5 and 5 eV, a small sphere of it in water absorbs with its most prominent peak at 1.12 eV, where its cross-section for each volume is 6.7 μm² per μm³ and ε is −5.1 + 16i for the polarisation that absorbs most. By 5 eV that cross-section has risen further, to 74. The sphere's plasmon needs ε₁ near −3.5 and a small ε₂.", "From 1.89 eV to 1.97 eV, ε₁ is negative for one polarisation and positive for another, and that is the widest of several such stretches. But to count as hyperbolic it has to be larger in size than ε₂ in both, and no such range is 0.05 eV wide. Within that stretch it comes nearest at 1.94 eV, where ε is 2.3 + 46i along a, 0.96 + 46i along b and −1.9 + 40i along c."]}, "run_times": {"this_property": ["r²SCAN single point with independent-particle optics (8 atoms, 392 k-points, 196-point k-mesh for the optics, 92 bands, k·p interpolation between the k-points): 69 s on 4 vCPUs (AMD EPYC)."]}}